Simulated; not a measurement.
{"formula": "Hf6FeZn5", "space_group": "Immm", "property": "electric field gradients and quadrupole couplings", "method": {"name": "r²SCAN", "program": "dft", "known_error": "In our tests on 74 crystals, none a known magnet or with a U, 83 quadrupole couplings lay typically 10% from the measured ones, but small ones can be far off, and in four salts with nearly degenerate d orbitals Fe's Mössbauer splittings were mostly 1.6 to 3 times too large."}, "notes": ["The gradients are for atoms at rest. Vzz is the tensor's principal value of largest size. A coupling is the size of eQVzz/h, for the isotope's tabulated quadrupole moment Q (Stone, IAEA, INDC(NDS)-0833, 2021). A site's number counts its element's sites in the structure's order.", "Spin–orbit coupling is left out, which can move the gradients at and beside Hf. In our tests it moved some heavy elements' by next to nothing, and Bi's in Bi₂Se₃ by over half.", "The gradients are those of the magnetic state, whose order, uneven filling of the orbitals or slight distortion can give a site a gradient or an asymmetry that the structure's symmetry forbids. Where it makes a site's atoms differ, the largest is given. An NQR line leaves out the hyperfine field of that order, which would split it.", "The remaining notes are on the crystal's structure and ground state.", "r²SCAN puts the magnetic metals Cr, Fe and Co too low in energy beside many of their compounds, so one that has been made can seem unstable, most of all where that element is among its competing phases.", "r²SCAN can give a metal moments that are too large, or that the real one lacks, and can choose the wrong order."], "caution": "Some of these results are doubtful; see the notes after them.", "structure": {"cell": {"a": 4.623, "b": 6.522, "c": 13.861}, "sites": [["Hf", "4g", 0, 0.2426, 0], ["Hf", "8l", 0, 0.2543, 0.3369], ["Fe", "2b", 0, 0.5, 0.5], ["Zn", "2c", 0.5, 0.5, 0], ["Zn", "4i", 0, 0, 0.171], ["Zn", "4j", 0.5, 0, 0.3328]], "relaxed_in": "r²SCAN", "starting_structure": "a guess, made by putting other elements into a known structure and scaling its cell"}, "values": {"sites": {"Hf1": {"Vzz_1e21_V_per_m2": -10.1, "asymmetry": 0.05, "isotope": "177Hf", "quadrupole_coupling_size_MHz": 820, "highest_NQR_line_MHz": 176}, "Hf2": {"Vzz_1e21_V_per_m2": -5.97, "asymmetry": 0.48, "isotope": "177Hf", "quadrupole_coupling_size_MHz": 487, "highest_NQR_line_MHz": 102}, "Fe": {"Vzz_1e21_V_per_m2": -0.68, "asymmetry": 0.37}, "Zn1": {"Vzz_1e21_V_per_m2": -0.72, "asymmetry": 0.26, "Vzz_axis": "along c", "isotope": "67Zn", "quadrupole_coupling_size_MHz": 2.12, "highest_NQR_line_MHz": 0.627}, "Zn2": {"Vzz_1e21_V_per_m2": 0.29, "asymmetry": 0.29, "Vzz_axis": "along c", "isotope": "67Zn", "quadrupole_coupling_size_MHz": 0.87, "highest_NQR_line_MHz": 0.257}, "Zn3": {"Vzz_1e21_V_per_m2": 0.25, "asymmetry": 0.5, "Vzz_axis": "along a", "isotope": "67Zn", "quadrupole_coupling_size_MHz": 0.732, "highest_NQR_line_MHz": 0.21}}}, "ground_state": {"method": "r²SCAN", "program": "dft", "energy_above_hull_meV_per_atom": 31, "magnetic_order": "ferrimagnetic"}, "notes_on_the_results": {"notes": ["At Hf1, Hf2 and Fe, a coarser mesh of k-points may change the gradient by up to a quarter, or by 0.04 × 10²¹ V/m² where it is small."]}, "run_times": {"this_property": ["r²SCAN single point with electric field gradients, 2 runs (12 atoms, spin-polarised): 43 s (480 k-points) and 83 s (960 k-points) on 16 vCPUs (AMD EPYC)."]}}